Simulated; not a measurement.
{"formula": "NpO2F2", "space_group": "R-3m", "property": "a calculation that gave no result", "of": {"calculation": "the phonons' Boltzmann equation", "settings": {"functional": "r2SCAN", "temperature": 300, "grain": 100}}, "method": {"name": "the phonons' Boltzmann equation, for the crystal as relaxed in r²SCAN+rVV10", "program": "dft"}, "notes": ["The remaining notes are on the crystal's structure and ground state.", "A partly filled 5f shell has several states in r²SCAN, and a calculation can end in one that is up to 0.1 eV per atom above the lowest, with another gap and another ranking of the magnetic orders.", "The ground state's moments on neptunium are the spins alone, without the orbital moments that spin–orbit coupling brings. The real moments on neptunium, and their order, may be quite different, or they may vanish.", "r²SCAN puts the filled 5f levels of neptunium too high and the empty ones too low, so the real gap may be much wider than r²SCAN's, as it was by 1.5 to 2 eV in our tests of three dioxides.", "The ground state's two gaps alone don't show whether spin–orbit coupling has inverted the bands.", "With spin–orbit coupling a gap in r²SCAN+rVV10 is usually too narrow, unless the bands are inverted, so it needn't be nearer the real one than the gap without.", "r²SCAN+rVV10 can choose the wrong magnetic order, or give one to a crystal that really has none."], "caution": "The crystal's structure or ground state is in some doubt; see the notes after the results.", "structure": {"cell": {"a": 4.176, "c": 15.014}, "sites": [["Np", "3a", 0, 0, 0], ["O", "6c", 0, 0, 0.1151], ["F", "6c", 0, 0, 0.335]], "relaxed_in": "r²SCAN+rVV10", "starting_structure": "a calculated one from the Materials Project"}, "ground_state": {"method": "r²SCAN+rVV10", "program": "dft", "energy_above_hull_meV_per_atom": 11, "magnetic_order": "antiferromagnetic", "kind_of_order_is_decided_in_this_method": false}, "notes_on_the_results": {"notes": ["The conductivity isn't settled, since in 1 of the first 2 pairs of displaced supercells the electrons settled with other magnetic moments than the crystal's at rest.", "The remaining notes are on the crystal's structure and ground state.", "The crystal lies 11 meV per atom above another structure of this formula, one from the Materials Project in space group R-3m too, with much the same sites.", "The magnetic order is undecided, since the lowest states are too close to rank with confidence.", "The pattern of the opposed spins is in doubt, since the order that was lowest in rougher runs seems to lack a change of structure by which the ground state gained.", "In its magnetic order, a distortion strains the crystal by up to 0.8%, which is averaged out in the structure that is given."]}, "run_times": {"this_calculation": ["Drawing of randomly displaced supercells: 1 s on 4 vCPUs (AMD EPYC).", "r²SCAN+rVV10 single point, with its SCF unconverged, 2 runs (100 atoms, 4 k-points, spin-polarised): 16 to 18 min each on 16 vCPUs (AMD EPYC).", "r²SCAN+rVV10 single point, 2 runs (100 atoms, 4 k-points, spin-polarised): 66 min to 2.7 h each on 32 vCPUs (AMD EPYC).", "r²SCAN+rVV10 single point, 2 runs (60 atoms, 2×2×2 k-mesh, spin-polarised): 23 to 26 min each on 16 vCPUs (AMD EPYC).", "Together these used 143 vCPU-hours."]}}